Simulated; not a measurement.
{"formula": "CaYSe2F", "space_group": "P4/nmm", "property": "elastic stiffness", "method": {"name": "r²SCAN, from the stresses under strains of about 1% with the atoms relaxed, at 0 K", "program": "dft", "known_error": "In our tests of r²SCAN on semiconductors and insulators without moments, the bulk modulus was typically 6% from the measured one (167 crystals), and the shear modulus 4%, mostly too high (57). The strained cells have tetrahedra with Blöchl's correction."}, "notes": ["The constants are the independent ones, in Voigt's notation, with x along a and y in the plane of a and b.", "The first three moduli are a polycrystal's, as Hill's means of Reuss's and Voigt's bounds, and they give the sound speeds and the Debye temperature. The hydrostatic bulk modulus is a single crystal's, in the limit of zero pressure. The minimum conductivity is Cahill's estimate of what vibrations alone would carry in the same solid fully disordered, at high temperature, and isn't the crystal's.", "An elastically stable crystal can still have unstable vibrations."], "caution": "Some of these results are doubtful; see the notes after them.", "structure": {"origin_choice": 2, "cell": {"a": 4.003, "c": 14.216}, "sites": [["Ca", "2c", 0.25, 0.25, 0.0887], ["Y", "2c", 0.25, 0.25, 0.6292], ["Se", "2c", 0.25, 0.25, 0.4093], ["Se", "2c", 0.25, 0.25, 0.8124], ["F", "2a", 0.75, 0.25, 0]], "relaxed_in": "r²SCAN", "starting_structure": "a calculated one from the Alexandria database"}, "values": {"bulk_modulus_GPa": 62.8, "shear_modulus_GPa": 15.1, "young_modulus_GPa": 41.9, "poisson_ratio": 0.39, "elastically_stable": true, "elastic_constants_GPa": {"C11": 119, "C12": 36.2, "C13": 40.5, "C33": 94.7, "C44": 2.4, "C66": 47.1}, "density_g_per_cm3": 4.46, "hydrostatic_bulk_modulus_GPa": 62.6, "bulk_modulus_bounds_GPa": [62.6, 63.1], "shear_modulus_bounds_GPa": [5.4, 24.8], "universal_anisotropy_index": 18, "bulk_over_shear_modulus": 4.16, "young_moduli_along_x_y_z_GPa": [98.6, 98.6, 73.6], "linear_compressibilities_along_x_y_z_per_TPa": [4.73, 4.73, 6.51], "longitudinal_sound_speed_km_per_s": 4.31, "transverse_sound_speed_km_per_s": 1.84, "mean_sound_speed_km_per_s": 2.08, "debye_temperature_K": 218, "minimum_lattice_thermal_conductivity_W_per_m_K": 0.55}, "ground_state": {"method": "r²SCAN", "program": "dft", "energy_above_hull_meV_per_atom": 108, "magnetic_order": "none"}, "notes_on_the_results": {"notes": ["The crystal is so anisotropic that its polycrystal's shear modulus, and what follows from that, is only a rough guide.", "The remaining notes are on the crystal's structure and ground state.", "In r²SCAN, a gap as narrow as this crystal's is often half the real one, or less."]}, "run_times": {"this_property": ["r²SCAN relaxation in a fixed cell for the elastic constants, 5 runs (10 atoms, 1,445 k-points): from 16 s (3 steps) to 63 s (5 steps) on 16 vCPUs, summing to 3.3 min.", "r²SCAN single point for the elastic constants (10 atoms, 1,445 k-points): 18 s on 16 vCPUs (Intel Xeon).", "Together these used 57 vCPU-minutes."]}}